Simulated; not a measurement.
{"formula": "C24H32O5", "space_group": "P1", "property": "effective masses", "method": {"name": "r²SCAN+rVV10 without spin–orbit coupling or phonons, as the bare bands' conductivity masses, averaged over each edge's carriers at 300 K", "program": "The DFT code and BoltzTraP2 26.3.1"}, "notes": ["A carrier's mass is the harmonic mean over directions.", "The distance to the next band is the least at one k-point, among the states within 0.1 eV of the edge.", "A density-of-states mass gives the effective density of states at 300 K, and can lie under the conductivity mass where a band isn't parabolic.", "Values are capped at 50 mₑ. A heavier mass is only rough, and the interpolation's noise can make it far too light.", "Coordinates of k are in the reciprocal axes of the conventional cell.", "The remaining notes are on the crystal's structure and ground state.", "In a crystal of molecules, the gap in r²SCAN+rVV10 was typically 35 to 45% narrower than by G₀W₀ in our tests."], "values": {"electron_mass_mₑ": 7.8, "electron_masses_by_direction_mₑ": {"at 5° from a": 3.3, "at 5° from the normal to the ac plane": 12, "normal to the ab plane": "over 50"}, "electron_density_of_states_mass_mₑ": 6.8, "effective_density_of_conduction_states_at_300_K_per_cm3": 4.5e+20, "conduction_bottom_at": "zone-boundary point k = (0.5, 0.5, 0.5)", "distance_to_the_next_conduction_band_eV": 0.53, "hole_mass_mₑ": 24, "hole_masses_by_direction_mₑ": {"at 12° from the normal to the bc plane": 11, "at 8° from [011]": 35, "at 27° from the normal to the ac plane": "over 50"}, "hole_density_of_states_mass_mₑ": 11, "effective_density_of_valence_states_at_300_K_per_cm3": 9.1e+20, "valence_top_at": "zone-boundary point k = (0.5, 0.5, 0.5)", "distance_to_the_next_valence_band_eV": 0.1}, "structure": {"cell": {"a": 5.472, "b": 8.143, "c": 12.202, "alpha": 88.21, "beta": 87.54, "gamma": 75.1}, "sites": [["C", "1a", 0, 0, 0], ["C", "1a", 0.0154, 0.6153, 0.5043], ["C", "1a", 0.0636, 0.5245, 0.2573], ["C", "1a", 0.1141, 0.208, 0.7423], ["C", "1a", 0.1736, 0.4236, 0.3602], ["C", "1a", 0.2396, 0.2321, 0.3398], ["C", "1a", 0.3242, 0.1191, 0.4408], ["C", "1a", 0.3908, 0.9321, 0.4104], ["C", "1a", 0.3742, 0.1308, 0.1596], ["C", "1a", 0.4905, 0.5881, 0.7118], ["C", "1a", 0.4902, 0.721, 0.7804], ["C", "1a", 0.5359, 0.2352, 0.9816], ["C", "1a", 0.5449, 0.1631, 0.4946], ["C", "1a", 0.5762, 0.1253, 0.0724], ["C", "1a", 0.6654, 0.5505, 0.6241], ["C", "1a", 0.6689, 0.8147, 0.762], ["C", "1a", 0.6942, 0.6036, 0.1315], ["C", "1a", 0.7225, 0.2292, 0.8995], ["C", "1a", 0.79, 0.5241, 0.2399], ["C", "1a", 0.8117, 0.0078, 0.0805], ["C", "1a", 0.8414, 0.6452, 0.6039], ["C", "1a", 0.844, 0.7765, 0.6746], ["C", "1a", 0.8695, 0.571, 0.0327], ["C", "1a", 0.9558, 0.1109, 0.9089], ["H", "1a", 0.0314, 0.6237, 0.0435], ["H", "1a", 0.0683, 0.3404, 0.7681], ["H", "1a", 0.074, 0.198, 0.3085], ["H", "1a", 0.1836, 0.9102, 0.0069], ["H", "1a", 0.1843, 0.464, 0.1883], ["H", "1a", 0.21, 0.611, 0.5259], ["H", "1a", 0.2284, 0.706, 0.2221], ["H", "1a", 0.1613, 0.1437, 0.4989], ["H", "1a", 0.2338, 0.8985, 0.3722], ["H", "1a", 0.1916, 0.2067, 0.1307], ["H", "1a", 0.2921, 0.1778, 0.6947], ["H", "1a", 0.3519, 0.4569, 0.3749], ["H", "1a", 0.3533, 0.0025, 0.1792], ["H", "1a", 0.3509, 0.5153, 0.7253], ["H", "1a", 0.3512, 0.7527, 0.8475], ["H", "1a", 0.3545, 0.3272, 0.9736], ["H", "1a", 0.4385, 0.851, 0.4836], ["H", "1a", 0.5552, 0.903, 0.3533], ["H", "1a", 0.4855, 0.2888, 0.5304], ["H", "1a", 0.6179, 0.0709, 0.5599], ["H", "1a", 0.6668, 0.4483, 0.5695], ["H", "1a", 0.6694, 0.9181, 0.8158], ["H", "1a", 0.6672, 0.5912, 0.3061], ["H", "1a", 0.6852, 0.3169, 0.8301], ["H", "1a", 0.6998, 0.1619, 0.4347], ["H", "1a", 0.7708, 0.6268, 0.9597], ["H", "1a", 0.7666, 0.3939, 0.2407], ["H", "1a", 0.848, 0.9217, 0.1511], ["H", "1a", 0.9422, 0.4336, 0.0233], ["H", "1a", 0.9833, 0.8497, 0.6605], ["H", "1a", 0.9571, 0.722, 0.446], ["H", "1a", 0.9616, 0.1914, 0.6919], ["O", "1a", 0.0708, 0.698, 0.2604], ["O", "1a", 0.1503, 0.0939, 0.8339], ["O", "1a", 0.4375, 0.2035, 0.2563], ["O", "1a", 0.4754, 0.6883, 0.1235], ["O", "1a", 1.0105, 0.4602, 0.4548]], "relaxed_in": "r²SCAN+rVV10", "starting_structure": "a measured one from the Crystallography Open Database"}, "ground_state": {"method": "r²SCAN+rVV10", "program": "dft", "energy_above_hull_meV_per_atom": 167, "magnetic_order": "none"}, "notes_on_the_results": {"notes": ["Electrons, whose edge lies at the zone-boundary point k = (0.5, 0.5, 0.5): 3.31 mₑ at 5° from a, 12.5 at 5° from the normal to the ac plane and 1800 normal to the ab plane, with a harmonic mean of 7.83. Their density-of-states mass, with all bands and valleys, is 6.84 mₑ. At the edge's own wavevector, the next band lies 0.58 eV higher. Among the states within 0.1 eV of the edge, that vertical distance falls to about 0.53 eV.", "Holes, whose edge lies at the zone-boundary point k = (0.5, 0.5, 0.5): 11.0 mₑ at 12° from the normal to the bc plane, 34.7 at 8° from [011] and 270 at 27° from the normal to the ac plane, with a harmonic mean of 24.3. Their density-of-states mass, with all bands and valleys, is 11.0 mₑ. At the edge's own wavevector, the next band lies 0.17 eV lower. Among the states within 0.1 eV of the edge, that vertical distance falls to about 0.10 eV.", "The remaining notes are on the crystal's structure and ground state.", "Its volume ends 6% smaller than in the measured structure from which it began. The calculation leaves out thermal and zero-point expansion."], "on_the_method": {"known_error": "We have no test on crystals of molecules or on bands as narrow as its electrons' and holes', whose masses depend strongly on the functional, and whose real carriers often hop as small polarons."}}, "run_times": {"this_property": ["r²SCAN+rVV10 single point with band energies, 4 runs (61 atoms, 24 k-points): from 28 s (bands at 58 k-points) to 1.9 min (bands at 320 k-points) on 16 vCPUs (Intel Xeon), summing to 5.7 min.", "BoltzTraP2, band interpolation and Boltzmann transport (61 atoms, 3 bands, 265 irreducible k-points): 2 s on 4 vCPUs (AMD EPYC).", "Together these used 91 vCPU-minutes."]}}